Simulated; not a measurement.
{"subject": "Segregation of B as an interstitial to the coincidence interface of B20 CoSi(001) with two sheets of graphene", "series": ["Guests as interstitials at the coincidence interface of B20 CoSi(001) with two sheets of graphene, in which the guest changes", "B as an interstitial at the interfaces of CoSi (B20), in which the other material or the faces that meet changes"], "method": "Plane-wave PAW r²SCAN+rVV10, at a cutoff of 510 eV, with no spin–orbit coupling, zero-point energy or entropy. The periodic cell has 156 sites and one guest for every 0.77 nm² of the interface, 8.7 Å from its images. Its size is fixed, and its second interface, whose atoms are held, is 14.8 Å away across the CoSi. The learned potential PET-MAD proposed forms at the interface from 66 starts. r²SCAN+rVV10 relaxed 7 of those forms, mostly the likeliest to be lowest. The perfect crystal, in a cell of 128 sites, was searched likewise. Throughout, the perfect crystal included, the guest is an added atom. It may prefer another sort of site, which isn't compared here. A guest beside a vacancy wasn't tried, and a large one may lie lower there. Nor was it tried on the sites of the C or inside that, where it may lie lower. Relaxations ran to 0.015 eV/Å, looser than the program's default, on 5 k-points with a Gaussian smearing of 0.25 eV. Each energy is a single point on 34 k-points, at a smearing of 0.15 eV, with a search for lower electronic states, extrapolated to no smearing. In those the program solves a few k-points and interpolates to the rest, which isn't its default, and the search's trials take a coarser mesh. The other cells' meshes are about as dense. The other methods are such single points on r²SCAN+rVV10's lowest structures, scaled to their own volume of CoSi: rev-vdW-DF2 (390 eV, lengths × 1.0103) and RPBE+D4 (390 eV, lengths × 0.9977). Neighbours are an element's atoms up to 1.25 times as far as its nearest. A segregation energy is a form's energy less that of the guest's lowest form in the perfect crystal, so a negative one means that the interface binds it. The perfect crystal's lowest form was also relaxed in r²SCAN in a cell of 432 sites. That changes its lowest energy by -0.20 eV in r²SCAN, and the segregation energies count from there. r²SCAN+rVV10, rev-vdW-DF2 and RPBE+D4 take r²SCAN's change. Whether the guest would dissolve or precipitate isn't tested.", "known_errors": "In our tests on 6 cases at interfaces, twice the area moved the lowest segregation energy by 0.04 eV on average (8% of the mean size, and at most 0.11 eV), and the change in the work of separation by 0.07 eV on average (8% of the mean size, and at most 0.18 eV). Harder searches on other potentials found a form over 0.05 eV lower, in the bulk or at the interface, in none of 20 random cases, and on the faces in 4 of 20. None of those tests had a compound wire or SiO2. An added guest in a conducting compound has many forms. ", "lab_check": "Too few measurements could be compared to pass or fail our segregation energies at interfaces. Against the only one, a loosely measured enthalpy at Al's interface with Al₂O₃, r²SCAN bound the guest too weakly, by 57% of the measured size.", "clean_interface": {"method": "r²SCAN+rVV10", "surface_cells_of_wire_and_partner": [4, 15], "angle_between_their_shortest_lattice_vectors_deg": 15.0, "wire_strain_percent": 0, "partner_principal_strains_percent": [0.8, -3.0], "wire_thickness_A": 14.8, "partner_thickness_A": 6.5, "wire_atoms_in_a_full_layer": 16, "wire_atoms_added_at_the_interface": 0, "wires_outer_layers": [{"atoms": 16, "spacing_from_the_partners_first_layer_A": 3.54}], "pairs_across_the_interface": {"Co-C": {"shortest_A": 3.15}, "Si-C": {"shortest_A": 3.19}}, "work_of_separation_J_m2": 0.43, "work_of_parting_one_layer_within_the_wire_J_m2": 3.85, "doubts": ["Some of these results are doubtful; see the notes after them."], "found_by": "learned potentials' searches over translations and the number of the wire's formula units, with the lowest forms relaxed in r²SCAN+rVV10. The orientation and termination were chosen, and the interface was kept sharp.", "notes_on_the_results": {"doubts": ["It has an electronic state 0.74 eV a cell below the one in which it was relaxed."]}}, "doubts": ["Some of these results are doubtful; see the notes after them."], "in_the_perfect_crystal": [{"form": "interstitial", "r²SCAN+rVV10": {"nearest_site_of_the_clean_cell_A": 1.63, "guest_to_neighbours_A": {"Si": [1.94, 1.94, 1.94], "Co": [1.98, 1.98, 1.98, 2.08]}, "guest_Voronoi_volume_A3": 7.0, "largest_move_of_the_host_A": 0.31, "guest_Bader_charge_e": -1.66}}], "at_the_interface": [{"form": "interstitial, 3.0 Å from the plane", "such_places_per_nm2": 1.31, "r²SCAN+rVV10": {"nearest_site_of_the_clean_cell_A": 0.93, "guest_to_neighbours_A": {"Co": [2.0, 2.03, 2.15, 2.16, 2.32], "Si": [2.03, 2.11, 2.2]}, "guest_Voronoi_volume_A3": 8.3, "largest_move_of_the_host_A": 1.14, "guest_Bader_charge_e": -0.9, "segregation_energy_eV": -1.48}}, {"form": "interstitial, 3.0 Å from the plane", "such_places_per_nm2": 1.31, "r²SCAN+rVV10": {"nearest_site_of_the_clean_cell_A": 0.94, "guest_to_neighbours_A": {"Co": [2.0, 2.03, 2.16, 2.16, 2.32], "Si": [2.02, 2.1, 2.19]}, "guest_Voronoi_volume_A3": 8.2, "largest_move_of_the_host_A": 1.12, "guest_Bader_charge_e": -0.94, "segregation_energy_eV": -1.47}}, {"form": "near a site of Si, whose atom it has pushed into a hole, 2.7 Å from the plane", "such_places_per_nm2": 1.31, "r²SCAN+rVV10": {"site_without_the_guest": {"neighbours": "6 Co at a mean 2.36 Å and 5 Si at a mean 2.74 Å", "Voronoi_volume_A3": 13.3}, "guest_off_that_site_A": 0.74, "guest_to_neighbours_A": {"Co": [1.99, 2.01, 2.11, 2.26], "Si": [2.02, 2.25, 2.29]}, "guest_Voronoi_volume_A3": 8.8, "largest_move_of_the_host_but_for_the_pushed_atom_A": 0.25, "guest_Bader_charge_e": -0.59, "segregation_energy_eV": -1.4}}, {"form": "interstitial, 0.6 Å from the plane", "such_places_per_nm2": 1.31, "r²SCAN+rVV10": {"nearest_site_of_the_clean_cell_A": 1.92, "guest_to_neighbours_A": {"C": [1.73], "Co": [1.89, 1.98], "Si": [2.21, 2.43]}, "guest_Voronoi_volume_A3": 10.8, "largest_move_of_the_host_A": 0.53, "guest_Bader_charge_e": 0.24, "segregation_energy_eV": -1.22}}, {"form": "interstitial, 0.8 Å from the plane", "such_places_per_nm2": 1.31, "r²SCAN+rVV10": {"nearest_site_of_the_clean_cell_A": 1.77, "guest_to_neighbours_A": {"C": [1.76], "Si": [1.95, 1.99], "Co": [2.18, 2.3]}, "guest_Voronoi_volume_A3": 10.5, "largest_move_of_the_host_A": 0.64, "guest_Bader_charge_e": -0.81, "segregation_energy_eV": -1.21}}, {"form": "interstitial, 0.6 Å from the plane", "such_places_per_nm2": 1.31, "r²SCAN+rVV10": {"nearest_site_of_the_clean_cell_A": 1.91, "guest_to_neighbours_A": {"C": [1.75], "Co": [1.94, 1.97], "Si": [2.04]}, "guest_Voronoi_volume_A3": 11.1, "largest_move_of_the_host_A": 0.65, "guest_Bader_charge_e": -0.03, "segregation_energy_eV": -1.13}}], "lowest_form": {"segregation_energy_eV": {"r²SCAN+rVV10": -1.48, "rev-vdW-DF2": -1.44, "RPBE+D4": -1.54}, "agreement": "The methods agree on the sign. In r²SCAN+rVV10, rev-vdW-DF2 and RPBE+D4 the interface binds the guest. They span 0.10 eV, or 6% of the largest."}, "structure": {"about": "The lowest form at the interface, relaxed in r²SCAN+rVV10, in Å, from the guest outwards. The interface is normal to z.", "cell": [[8.749, 0.0, 0.0], [0.0, 8.749, 0.0], [1.906, 1.47, 21.306]], "atoms": "B 0.00 0.00 0.00; Co 0.44 1.01 -1.67; Co -1.57 0.07 1.28; Si 0.56 0.27 1.94; Si -0.42 -1.25 -1.65; Co 1.70 -1.12 -0.70; Co -0.40 -2.06 0.51; Si -1.77 1.01 -0.80; Co -0.33 2.23 0.57; Si 2.60 0.99 -0.70; Co -2.63 -1.15 -0.75; Co 2.71 0.09 1.42; Si 1.85 -2.08 1.39; Si 1.90 2.31 1.41; Co -1.73 0.12 -2.93; Si -0.38 3.18 -1.55; Si -2.53 -2.09 1.38; Si -2.50 2.26 1.37; Co 1.75 3.20 -0.72; Co 0.50 -3.35 -1.60; Si 0.42 0.17 -3.77; Si -1.75 -3.40 -0.73; Co 2.66 0.13 -2.88; Si -3.85 0.14 0.83; Si 1.80 -2.01 -2.92; Si 1.80 2.36 -2.93; Co -2.61 3.20 -0.73; Si 0.47 -4.22 0.79; Si 2.63 -3.38 -0.72; Co -3.90 1.04 -1.61; Co -0.44 -2.08 -3.81; Si -2.60 -2.02 -2.95; Si 3.98 -1.18 -1.54; Co -0.44 2.32 -3.80; Co 4.00 -2.07 0.56; Si -2.59 2.36 -2.95; Co 4.03 2.29 0.57; C 0.48 0.68 4.76; C 0.88 -0.68 4.77; C -0.87 1.08 4.74; Co -1.71 4.46 1.36; C -0.10 -1.66 4.72; C -1.85 0.10 4.70; C -1.45 -1.26 4.69; Co 2.66 -4.26 1.38; C 1.46 1.66 4.74; Si 3.99 3.18 -1.53; C 2.23 -1.07 4.73; Co -3.88 -3.34 -1.60; Co -1.71 -4.25 -2.88; C -1.27 2.43 4.69; Si -3.96 0.17 -3.75; Co 1.75 -1.16 -5.07; Si -1.77 0.99 -5.13; C 0.30 -3.01 4.67; C 2.82 1.26 4.69; Si 0.43 -4.21 -3.74; C 3.21 -0.09 4.68; C -3.20 0.49 4.66; C 1.07 3.01 4.69; C -2.43 -2.24 4.63; Co 2.66 -4.25 -2.87; C -0.29 3.41 4.67; Si -3.91 -4.22 0.78; Si 2.61 0.99 -5.12; Co 3.93 -2.06 -3.79; Co -2.64 -1.16 -5.08; C 2.63 -2.42 4.68; Co 3.93 2.32 -3.79; C 1.65 -3.40 4.67; C -2.62 2.82 4.64; Si -0.40 -1.20 -5.93; Co 0.47 1.03 -5.97; C -0.68 -3.99 4.63; C -3.60 1.84 4.64; C -2.04 -3.59 4.61; Co 1.75 3.22 -5.07; C -3.79 -1.84 4.63; Si -1.76 -3.39 -5.12; C 3.80 2.24 4.65; C 2.05 3.99 4.65; C 4.57 -0.49 4.64; Co -2.63 3.23 -5.07; Si 2.61 -3.39 -5.11; C 3.98 -2.82 4.63; Si -0.39 3.18 -5.93; C 3.40 3.60 4.63; Co 0.47 -3.34 -5.97; Si -3.95 -4.20 -3.74; C -3.02 4.18 4.61; Co -3.91 1.03 -5.97; Co -1.70 0.12 -7.26; Si -4.77 -1.20 -5.93; Co 2.67 0.12 -7.25; Si 1.79 -2.02 -7.31; C 4.38 4.58 4.61; Co -3.91 -3.34 -5.97; Si 1.79 2.35 -7.30; C -0.41 -0.22 7.89; C 0.95 -0.62 7.89; C -0.80 1.13 7.89; Si -2.58 -2.02 -7.31; Si -2.58 2.35 -7.31; C -1.38 -1.20 7.90; C 1.93 0.36 7.89; Si 0.43 0.18 -8.12; C 0.18 2.11 7.89; C 1.53 1.71 7.91; Si -4.77 3.18 -5.92; C 1.34 -1.97 7.91; C -2.15 1.52 7.90; C -0.99 -2.56 7.89; Co -0.45 -2.05 -8.12; C -2.74 -0.81 7.89; C 0.36 -2.95 7.90; Co -0.45 2.32 -8.12; C -3.14 0.55 7.90; C 3.28 -0.04 7.89; Co -1.70 -4.25 -7.26; C -0.22 3.46 7.89; C 2.70 -2.37 7.92; C 2.51 2.69 7.94; C -2.55 2.88 7.91; Co 2.67 -4.25 -7.25; C 3.68 -1.39 7.90; C -1.97 -3.54 7.87; C -1.57 3.86 7.88; Si -3.94 0.18 -8.12; C 4.26 0.94 7.91; C 0.76 4.44 7.90; C -3.32 -3.14 7.88; C 3.87 2.30 7.93; C 2.12 4.05 7.92; Si 0.43 -4.19 -8.12; C 3.09 -3.73 7.91; C 5.03 -1.79 7.88; Co 1.78 -1.14 -9.41; Co -4.83 -2.05 -8.12; Co -4.83 2.33 -8.12; Co -2.59 -1.14 -9.41; C 4.84 3.27 7.91; Si -1.76 1.02 -9.64; Si -3.94 -4.19 -8.11; Si 2.62 1.01 -9.63; Co 1.78 3.23 -9.40; C 4.45 4.63 7.90; Co -2.59 3.24 -9.40; Si -0.38 -1.11 -10.22; Co 0.44 1.07 -10.22; Si -1.75 -3.36 -9.63; Si 2.62 -3.36 -9.63; Si -0.38 3.26 -10.22; Co 0.44 -3.31 -10.22; Co -3.94 1.08 -10.21; Si -4.75 -1.10 -10.21; Co -3.93 -3.29 -10.20; Si -4.75 3.28 -10.21"}, "notes_on_the_results": {"doubts": ["r²SCAN gives CoSi moments here that are probably that functional's error, and which have moved its values at such interfaces by up to about 30%. So the other methods are the better guide.", "In r²SCAN+rVV10, at the interface, the final single point has forces of up to 0.51 eV/Å, so the form may lie somewhat lower.", "In r²SCAN+rVV10, at the interface, the cell without the guest is magnetic, which may be an artefact."]}, "run_times": ["r²SCAN+rVV10 stresses of the perfect crystal, for its lattice, in the DFT code (8 atoms): 21 s on 16 vCPUs (AMD EPYC).", "relaxations with the learned potential PET-MAD, which propose the guest's sites, 2 runs (128 to 156 atoms): 324 to 589 s each on 16 vCPUs (AMD EPYC).", "r²SCAN+rVV10 relaxation, 17 runs (128 to 157 atoms): 109 to 1,092 s each on 8 vCPUs (AMD EPYC, Intel Xeon).", "r²SCAN+rVV10 single point, with a search for lower electronic states, in the DFT code, 2 runs (128 to 156 atoms): 34 to 123 s each on one H200.", "r²SCAN+rVV10 single point, with a search for lower electronic states, in the DFT code, 7 runs (129 to 157 atoms): 532 to 2,144 s each on 16 vCPUs (AMD EPYC, AMD EPYC 9755, Intel Xeon).", "rev-vdW-DF2 stresses of the perfect crystal, for its lattice, in the DFT code (8 atoms): 12 s on 16 vCPUs (AMD EPYC).", "rev-vdW-DF2 single point, with a search for lower electronic states, in the DFT code, 2 runs (129 to 157 atoms): 276 to 377 s each on 16 vCPUs (Intel Xeon).", "rev-vdW-DF2 single point, with a search for lower electronic states, in the DFT code (128 atoms): 22 s on one H100.", "RPBE+D4 stresses of the perfect crystal, for its lattice, in the DFT code (8 atoms): 8 s on 16 vCPUs (AMD EPYC).", "RPBE+D4 single point, with a search for lower electronic states, in the DFT code, 2 runs (129 to 157 atoms): 445 to 629 s each on 16 vCPUs (Intel Xeon).", "RPBE+D4 single point, with a search for lower electronic states, in the DFT code, 2 runs (128 to 156 atoms): 18 to 23 s each on one H200.", "rev-vdW-DF2 single point, with a search for lower electronic states, in the DFT code (156 atoms): 22 s on one H200.", "r²SCAN relaxation (129 atoms): 77 s on 8 vCPUs (AMD EPYC).", "r²SCAN single point, with a search for lower electronic states, in the DFT code (128 atoms): 32 s on one H200.", "r²SCAN single point, with a search for lower electronic states, in the DFT code, 3 runs (129 to 433 atoms): 39 to 178 s each on one H100.", "r²SCAN relaxation (433 atoms): 20 s on one H100."]}